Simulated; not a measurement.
{"formula": "SrFePoO6", "space_group": "C2", "property": "electric field gradients and quadrupole couplings", "method": {"name": "r²SCAN+U (U = 2.5 eV on Fe)", "program": "dft", "known_error": "In our tests on 74 crystals, none a known magnet or with a U, 83 quadrupole couplings lay typically 10% from the measured ones, but small ones can be far off, and in four salts with nearly degenerate d orbitals Fe's Mössbauer splittings were mostly 1.6 to 3 times too large."}, "notes": ["The gradients are for atoms at rest. Vzz is the tensor's principal value of largest size. A coupling is the size of eQVzz/h, for the isotope's tabulated quadrupole moment Q (Stone, IAEA, INDC(NDS)-0833, 2021). A site's number counts its element's sites in the structure's order.", "Spin–orbit coupling is left out, which can move the gradients at and beside Po. In our tests it moved some heavy elements' by next to nothing, and Bi's in Bi₂Se₃ by over half.", "We haven't compared a gradient at Po with measurement, so the known error doesn't cover it.", "The gradients are those of the magnetic state, whose order, uneven filling of the orbitals or slight distortion can give a site a gradient or an asymmetry that the structure's symmetry forbids. Where it makes a site's atoms differ, the largest is given. An NQR line leaves out the hyperfine field of that order, which would split it.", "The remaining notes are on the crystal's structure and ground state.", "Nearly all the compounds of Po from which the hull is built are copies of like elements' compounds, so a missing competing phase is likelier than usual.", "In our tests on oxides, the gap in r²SCAN with a U missed measured ones by 0.5 eV on average, and was about as often too wide as too narrow.", "r²SCAN+U can choose the wrong magnetic order, or give one to a crystal that really has none."], "caution": "Some of these results are doubtful; see the notes after them.", "values": {"sites": {"Sr": {"Vzz_1e21_V_per_m2": -3.81, "asymmetry": 0.46, "isotope": "87Sr", "quadrupole_coupling_size_MHz": 28.1, "highest_NQR_line_MHz": 4.6}, "Fe": {"Vzz_1e21_V_per_m2": 0.51, "asymmetry": 0.2}, "Po": {"Vzz_1e21_V_per_m2": 18.0, "asymmetry": 0.58}, "O1": {"Vzz_1e21_V_per_m2": -9.51, "asymmetry": 0.92, "Vzz_axis": "at 89° to its shortest bond (to Fe)", "isotope": "17O", "quadrupole_coupling_size_MHz": 5.89, "highest_NQR_line_MHz": 1.58}, "O2": {"Vzz_1e21_V_per_m2": -9.83, "asymmetry": 0.87, "Vzz_axis": "at 89° to its shortest bond (to Fe)", "isotope": "17O", "quadrupole_coupling_size_MHz": 6.08, "highest_NQR_line_MHz": 1.64}, "O3": {"Vzz_1e21_V_per_m2": 12.3, "asymmetry": 0.36, "Vzz_axis": "towards a neighbouring Po", "isotope": "17O", "quadrupole_coupling_size_MHz": 7.63, "highest_NQR_line_MHz": 2.24}}}, "structure": {"cell": {"a": 5.414, "b": 8.913, "c": 5.409, "beta": 91.96}, "sites": [["Sr", "2a", 0, 0, 0], ["Fe", "2b", 0, 0.6738, 0.5], ["Po", "2b", 0, 0.3331, 0.5], ["O", "4c", 0.1209, 0.5177, 0.7026], ["O", "4c", 0.1788, 0.8147, 0.6951], ["O", "4c", 0.1927, 0.1947, 0.7243]], "relaxed_in": "r²SCAN+U (U = 2.5 eV on Fe)", "starting_structure": "a guess, made by putting other elements into another crystal's structure, with its cell estimated from like compounds, by learned potentials and a fit to DFT's volumes"}, "ground_state": {"method": "r²SCAN+U", "program": "dft", "energy_above_hull_meV_per_atom": 71, "magnetic_order": "ferromagnetic"}, "notes_on_the_results": {"notes": ["By Löwdin's projections, O1's p orbital along the axis of Vzz holds 1.82 electrons, and the two across it 1.57 each on average; O2's p orbital along the axis of Vzz holds 1.82 electrons, and the two across it 1.58 each on average; O3's p orbital along the axis of Vzz holds 1.44 electrons, and the two across it 1.78 each on average. These counts move charge from anions to cations, so they compare only between sites with like neighbours, and to about 0.03 electron. In our tests such counts followed large changes of a gradient, but not always those of about 10%.", "Where the asymmetry is near 1, Vzz's sign and axis say little.", "The remaining notes are on the crystal's structure and ground state.", "The crystal's relaxation began in space group P312 with 9 atoms in the primitive cell, and didn't keep that symmetry.", "The electrons with a U may settle in several states, and this is the lowest that a search found in this cell."]}, "run_times": {"this_property": ["r²SCAN+U single point with electric field gradients (9 atoms, 300 k-points, spin-polarised): 33 s on 16 vCPUs (Intel Xeon).", "r²SCAN+U single point (9 atoms, 300 k-points, spin-polarised): 30 s on 16 vCPUs (Intel Xeon).", "Together these used 17 vCPU-minutes."]}}